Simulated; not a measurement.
{"film": "amorphous In–Ga–Zn oxide (In:Ga:Zn = 5:1:3)", "defect": "one H in an oxygen vacancy", "method": "Plane-wave PAW DFT in VASP 6.6.1, with the potentials In_d, Ga_d_GW, Zn, O and H, at 450 eV, in a periodic amorphous cell of about 72 metal atoms, made self-consistent at the one k-point (¼, ¼, ¼). Each run begins with a rough one in PBEsol, which in a charged cell gives a BRMIX warning, as it starts from neutral atoms. Every run is a single point at a structure that r²SCAN relaxed in our DFT code, in a cell that a learned potential had quenched. A defect's structure is a minimum from a search about one site. It needn't be the lowest there, nor its charge the stable one. The cell has one defect for about 100 O, and a uniform background cancels any charge. Its O are matched to the perfect film's by the least movement, which also names any vacant site, and a distance from the defect is from the nearest of that site and its H. r²SCAN and LAK are meta-GGAs, and HSE06 is a screened hybrid. A shift is a core electron's binding energy, as XPS sees it, less its element's mean in the perfect cell. An initial-state shift has no hole, and is that of the depth of r²SCAN's 1s level, for the metals too. A shift with the hole comes from the cost in total energy of taking an electron from one atom's O 1s, In 3d, Ga 2p or Zn 2p shell and out of the cell, while the valence electrons relax, without spin, and the atoms and the other core electrons are held. That cost less the 1s level's depth is set against its mean over eight O, or two atoms of that metal, drawn at random from the perfect cell, and the difference is added to the initial-state shift. A defect's cell is aligned with the perfect one on the levels of the half of the atoms that lie furthest from the defect. The atoms described are any hydroxyl's O, the nearest metal to any H on metal and, where electrons are trapped, the nearby metal or pair of metals whose spheres gain most s electrons in r²SCAN. Beside an H, those must also match the metals that hold the electrons in our DFT code. If that leaves no O or no metal, the most changed one is added, which is that within 4 Å whose 1s level the defect moves most, up or down. In, Ga and Zn count as bonded to O within 2.65, 2.35 and 2.5 Å, and to H within 2.45, 2.2 and 2.25, and H to O within 1.3.", "film's_making": "The film is modelled by 6 cubic, periodic and stoichiometric cells of 168 atoms, with no surface and no hydrogen of their own. A learned potential cooled each from a melt, at 10 K/ps from 1,900 to 700 K, at no pressure. 2 more of this film's cells were dropped for beginning to crystallise. r²SCAN relaxed the cells to zero pressure, though a cube keeps a shear stress of about 1 GPa, and aged them: it put a vacancy (neutral, and +2) or a proton at each O, or a hydride beside each metal atom, relaxed, undid that and relaxed again, and kept any form that was over 0.04 eV lower with no O–O or metal–metal bond. A wider search can still find lower ones. A sputtered or ALD film isn't made so, and its structure may differ.", "known_errors": "An initial-state shift can have the wrong sign beside a defect: in our first 450 or so defects, r²SCAN's hole added 0.4 to 1.0 eV at a hydroxyl, and took 0.3 to 1.0 eV from a metal with trapped electrons, 0.2 ± 0.1 from a hydride's metal and 0.1 ± 0.2 from an O beside a vacancy. Beside a charged defect that was alone, with no free carriers, the shifts would be roughly 0.2 eV higher for each positive charge and lower for each negative one, which can be 100% of them, and that isn't added. The few drawn atoms leave the zero of the shifts with a hole unsure by about 0.04 eV, or 8% of a shift of 0.5 eV. In five defects' cells, a cutoff of 600 eV or four k-points moved r²SCAN's shifts by at most 0.01 eV, or 2% of their mean size. Between gases, such shifts were within about 5% of those of PySCF with all electrons, though each metal had only two or three gases. No larger cell was tried, and no second code has repeated a film.", "lab_check": "Against hydroxyls' measured O 1s shifts in eight crystalline hydroxides and oxyhydroxides, r²SCAN's were 14% (0.16 eV) off on average, mostly too small, which passes our bar of 25%. LAK's and HSE06's were 12% off. In amorphous InGaZnO₄, ZnGa₂O₄ and ZnAl₂O₄, seven separations of O 1s from a metal's line, less the same in that metal's own oxide, were 92% (0.23 eV) off in r²SCAN, which misses that bar, though the sources themselves scatter by 0.1 to 0.3 eV. The shifts of metal–metal bonds in GaSe and InSe had the right sign and were 33% too small, but are too few for a test. No shift at a vacancy or a hydride was checked.", "series": "XPS shifts: single H atoms in oxygen vacancies in amorphous In–Ga–Zn oxide (In:Ga:Zn = 5:1:3)", "cell": {"name": "cell 6, site 143", "atoms_with_no_defect": "In40 Ga8 Zn24 O96", "side_Å": 12.89, "film's_density_g/cm³": 6.31}, "charge": "+1", "hydrogen_is": "H on metal", "metals_about_the_vacant_site_in_the_perfect_film": "In2Zn2", "atoms_within_4_Å_of_the_defect_or_described_below,_by_their_numbers_in_this_cell,_xyz_in_Å": "the vacant site: -0.30 -0.63 0.59; H 167: 0.00 0.00 0.00; Zn 64: -0.55 -0.81 -1.39; O 90: -1.13 -1.31 1.96; In 39: -0.57 1.01 1.56; Zn 55: -2.57 -1.28 0.66; In 19: 0.50 -2.51 2.20; O 96: -1.06 0.83 -2.37; O 74: 0.51 2.68 0.28; O 142: -2.73 0.72 0.55; Zn 69: 0.02 2.30 -1.61; O 141: -1.96 -2.22 -1.04; O 147: 2.55 -1.32 -0.05; O 161: 0.81 -2.21 -1.99; O 103: 0.44 -3.62 0.39; O 120: 1.97 1.55 -1.84; O 83: 1.09 1.03 2.97; In 23: 2.70 -0.43 -1.90; O 162: -1.72 0.72 3.44; Ga 47: -1.73 -1.16 3.77; O 125: 2.37 -1.88 2.68; In 5: 2.54 2.63 0.00; O 164: -1.27 2.93 2.07; In 12: -0.66 -3.83 -1.48; In 13: -3.47 1.10 -1.41; In 15: 2.29 -3.36 -0.61", "atoms": [{"line": "O 1s of atom 141", "is": "the most changed O within 4 Å", "neighbours_(and_how_many_O_each_metal_has)": "Zn at 2.02 Å (3 O), Zn at 2.04 Å (4 O), In at 2.12 Å (5 O), In at 2.18 Å (5 O)", "from_the_defect_Å": 2.82, "in_the_perfect_film": "Zn at 2.02 Å (4 O), In at 2.08 Å (5 O), In at 2.14 Å (6 O), Zn at 2.26 Å (5 O)", "moved_from_there_Å": 0.2, "initial-state_shift_in_r²SCAN_eV": 0.5, "of_which_the_change_from_the_perfect_film_eV": 0.57, "shift_with_the_hole_eV": {"r²SCAN": 0.43, "LAK": 0.43, "HSE06": 0.44}}, {"line": "Zn 2p of atom 64", "is": "the nearest metal to an H on metal", "neighbours": "O at 1.98, 2.02 and 2.04 Å; H at 1.70 Å; nearest metal Zn at 2.92 Å", "from_the_defect_Å": 1.7, "in_the_perfect_film": "O at 1.93, 1.99, 2.02 and 2.03 Å; nearest metal Zn at 2.81 Å", "moved_from_there_Å": 0.16, "initial-state_shift_in_r²SCAN_eV": 1.0, "of_which_the_change_from_the_perfect_film_eV": 0.66, "shift_with_the_hole_eV": {"r²SCAN": 0.74, "LAK": 0.76, "HSE06": 0.78}}], "other_atoms_within_4_Å": {"columns": "the atom (and its neighbours), its distance from the defect in Å, its initial-state shift in r²SCAN, and the change in that from the perfect film, in eV", "rows": ["O 90 (In2GaZn, was InGaZn2) 1.74 0.37 0.18", "In 39 (6 O and 1 H, was 5 O) 1.92 0.04 0.37", "Zn 55 (4 O, was 5 O) 2.36 -0.06 0.06", "In 19 (5 O) 2.61 0.05 -0.34", "O 96 (InGaZn2, was GaZn2) 2.73 0.68 0.23", "O 74 (In2Zn2) 2.75 0.10 -0.33", "O 142 (In3Zn, was In2Zn) 2.77 -0.07 -0.04", "Zn 69 (4 O) 2.80 0.25 0.06", "O 147 (In3) 2.87 -0.29 0.06", "O 161 (In4Zn) 3.08 0.37 0.01", "O 103 (In4) 3.09 0.17 -0.04", "O 120 (In2Zn2, was In2Zn) 3.11 0.34 0.45", "O 83 (In3) 3.22 -0.37 0.16", "In 23 (5 O) 3.33 0.21 0.14", "O 162 (In3Ga) 3.45 -0.43 -0.13", "Ga 47 (5 O) 3.53 -0.03 0.23", "O 125 (In4) 3.62 -0.19 -0.04", "In 5 (5 O) 3.66 0.03 -0.05", "O 164 (In2Zn2) 3.81 -0.40 -0.13", "In 12 (5 O) 3.83 0.31 0.15", "In 13 (6 O, was 5 O) 3.91 0.09 -0.08", "In 15 (6 O) 3.95 -0.10 0.10"]}, "initial-state_shifts_in_r²SCAN_of_the_cell's_95_O": {"mean_change_from_the_perfect_film_of_the_13_within_4_Å_eV": 0.07, "greatest_eV": {"here": 0.68, "at_the_same_sites_in_the_perfect_film": 0.65}, "number_over_+0.8_eV": {"here": 0, "at_the_same_sites_in_the_perfect_film": 0}}, "rough_addition_to_the_shifts_beside_the_defect_if_it_were_alone,_with_no_background_or_free_carriers,_as_a_point_charge_in_the_film's_calculated_static_permittivity_eV": 0.18, "mean_seconds_for_one_hole_on_16_vCPUs,_with_the_last_two_starting_from_r²SCAN's_orbitals": {"the start in PBEsol": 246, "r²SCAN": 464, "LAK": 524, "HSE06": 2692}, "run_times": ["r²SCAN ground state, with core levels and field gradients, in VASP, 2 runs (168 atoms): 529 to 766 s each on 16 vCPUs (AMD EPYC, Intel Xeon).", "single points with a core hole in r²SCAN, then LAK, then HSE06, in VASP, 2 runs (168 atoms): 3,508 to 4,348 s each on 16 vCPUs (AMD EPYC).", "LAK ground state, with core levels and field gradients, in VASP (168 atoms): 854 s on 16 vCPUs (AMD EPYC).", "HSE06 ground state, with core levels and field gradients, in VASP (168 atoms): 3,459 s on 16 vCPUs (AMD EPYC)."]}